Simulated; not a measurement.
{"formula": "MgSiO3", "space_group": "C2/c", "property": "point defect", "of": {"defect": "N on O's site", "site": ["O", "8f", 0.1469, 0.4419, 0.5785]}, "method": {"name": "r²SCAN supercell at one k-point, searched from several starting structures in PBEsol, relaxed in VASP, given its energies by single points in our DFT code, corrected for its size, and set against HSE06's band edges", "program": "VASP 6.6.1 for the supercells' structures, with our DFT code for their energies, our DFT code for the band edges and the permittivity, and pydefect 0.10.1 for the correction", "known_error": "Twenty-four acceptors' levels were 0.26 eV from measured ones on average, and mostly too deep; formation energies were 0.5 eV off for Schottky and Frenkel pairs, nearly all in halides, and a like calculation of neutral oxygen vacancies was 0.8 eV off. All those tests but the oxygen vacancies' had VASP's energies for the supercells, and not our DFT code's. The cells weren't relaxed again in our DFT code, which would usually change the energies only slightly. A capture's relaxation and emission peak are more sensitive to that."}, "notes": ["Charges from +1 to −1 were calculated, in a supercell of 80 atoms whose images lie 9.6 Å apart. There, at one mean-value k-point, away from Γ, VASP relaxed nine defect structures with PBEsol, and then, with r²SCAN, the best at each charge that the defect held. A relaxation stops, often at its first step in the second functional, once it is predicted to gain under 4 meV more in the first or 8 meV in the second, and that gain is counted. One that runs out of steps may have up to 50 meV left. The size correction (after Kumagai and Oba) uses a static permittivity of 6.1 to 8.3 by axis. Of three sites it is on the one that is lowest at a charge of −1, by 1.15 and 1.56 eV in PBEsol. Its other charges were started only there, and on another site its levels may differ.", "The remaining notes are on the crystal's structure and ground state.", "A real form can lie above another if it is made at high pressure or temperature. DFT can also misrank two forms, as r²SCAN puts rutile above anatase, and hcp Co above bcc.", "The gap in r²SCAN is typically 20 to 30% too narrow, by our tests."], "caution": "Some of these results are doubtful; see the notes after them.", "values": {"host_band_gap_eV": 6.64, "stable_charges": [0, -1], "further_charges_may_be_stable": true, "transition_levels": [{"charges": "0/-1", "above_valence_band_eV": 2.58, "below_conduction_band_eV": 4.06}], "formation_energy_with_fermi_level_at_valence_band_top_eV": {"0": 2.21, "-1": 4.79}, "formation_energy_with_fermi_level_in_mid_gap_eV": 1.47, "growth_for_these_energies": {"favours_the_defect": "most", "chemical_potentials_from_elements_at_0_K_eV": {"N": -1.03, "O": -3.68}, "in_equilibrium_with": ["N₂ gas at 1000 K and 1 bar", "solid SiO₂ from the Materials Project", "solid Si₂ON₂ from the Materials Project"]}, "unpaired_electrons": {"0": 1, "-1": 0}, "capture_of_a_carrier": {"charge_before": 0, "captures": "electron", "zero_phonon_line_eV": 4.06, "relaxation_energy_eV": 1.38, "mean_phonon_energy_meV": 89, "huang_rhys_factor": null, "classical_barrier_to_nonradiative_capture_eV": null, "emission_peak_if_radiative_eV": 2.68, "emission_width_at_300_K_eV": 0.85}}, "structure": {"cell": {"a": 9.39, "b": 8.818, "c": 4.993, "beta": 102.45}, "sites": [["Mg", "4e", 0, 0.0958, 0.25], ["Mg", "4e", 0, 0.7286, 0.25], ["Si", "8f", 0.2017, 0.4095, 0.2853], ["O", "8f", 0.1211, 0.2656, 0.1322], ["O", "8f", 0.1218, 0.0916, 0.6408], ["O", "8f", 0.1469, 0.4419, 0.5785]], "relaxed_in": "r²SCAN", "starting_structure": "a calculated one from the Materials Project"}, "ground_state": {"method": "r²SCAN", "program": "our DFT code", "energy_above_hull_meV_per_atom": 9, "magnetic_order": "none"}, "notes_on_the_results": {"notes": ["Aligned by the mean electrostatic potential, HSE06's valence-band top lies 0.88 eV below r²SCAN's, and its conduction-band bottom 0.20 eV above r²SCAN's, whose gap is 5.55 eV with the supercell's settings. Unless it is said below, a deep level stays put while those edges move, so its depth changes by that edge's shift.", "The formation energies and levels are from single points in our DFT code with r²SCAN, at the same k-point, on the structures that VASP relaxed: the perfect cell's and the defect's at charges of +1, 0 and −1. The elements' energies are our DFT code's too, as the chemical potentials are. The structures, the spins, the orbitals that decide which states count and the relaxation that follows a capture are VASP's. So are r²SCAN's own gap and band edges above.", "At a charge of −1, it has 2 Si at 1.67 Å and 1 Mg at 2.12 Å, where O had 2 Si at 1.68 Å and 1 Mg at 2.33 Å. At a charge of 0, with one unpaired electron and 74% of the atoms' spin on one N, it has 2 Si at 1.76 Å and 1 Mg at 2.23 Å, where O had 2 Si at 1.68 Å and 1 Mg at 2.33 Å. At a charge of +1, it has 2 Si at 1.76 to 1.79 Å and 1 Mg at 2.27 Å, where O had 2 Si at 1.68 Å and 1 Mg at 2.33 Å.", "These energies put the crystal 2 meV per atom above its competing phases of other formulas, which is within the functional's error, so it is taken as level with them, which narrows the chemical potentials' range or fixes them.", "At a charge of 0 the defect can capture an electron from the conduction-band bottom, which frees 4.06 eV. The atoms then move, by 1.4 amu^½ Å in mass-weighted distance, and give 1.38 eV to phonons, so the emission peaks at 2.68 eV. Of that relaxation, 0.48 eV is the correction for the cell's size, mostly for the ions' polarisation beyond it. The motion and its forces are only those within the cell. By the forces that set off that motion, the phonons' mean energy is 89 meV. That makes the band 0.82 eV wide at half its height in the cold, and 0.85 eV at 300 K. The classical barrier to capture and the Huang–Rhys factor are too sensitive to the small forces that were left on the initial structure to be given. Any error in HSE06's gap passes into these energies. Stiff modes rule the phonons' mean energy, so a Huang–Rhys factor made from it would be a lower bound. In our tests in GaN, this method's emission peaks were 0.15 to 0.9 eV too low.", "At a charge of +1, but for the move of the valence-band top to HSE06's, holes are bound hardly more deeply than in the perfect crystal, if at all, and may lie on the host. So that charge isn't counted. Whether a charge more positive than 0 is stable isn't known, since that turns on an energy that this method can't give.", "These numbers aren't settled, and are only for information. With the Fermi level at the valence-band top, the formation energy came out at 2.15 eV at a charge of +1. Counted from the valence-band top, the runs put the level (+1/0) at 0.06 eV.", "N₂ and O₂ are taken as no richer than at 1000 K and 1 bar, and all else is at 0 K. With the Fermi level less than 1.85 eV below the conduction-band bottom its energy is below zero, so it would form until it had pushed the Fermi level back.", "Only the nearest neighbours are listed, so longer bonds may be left out. HSE06 often makes so wide a gap too narrow, by a few tenths of an eV or, in the widest, by over 2 eV, so levels may lie further from one edge or both than is given, and one just inside the true gap may be missed. The edges' error also passes into the formation energies of charged states, and of those with a shallow or localised carrier.", "The remaining notes are on the crystal's structure and ground state.", "The crystal lies 9 meV per atom above another structure of this formula, a measured one (COD 1548551) in space group P2_1/c."]}, "run_times": {"this_property": ["Our DFT code, r²SCAN single point, 5 runs: from 9 s (20 atoms, 48 k-points) to 33 s (80 atoms, 1 k-point, spin-polarised) on 4 vCPUs, summing to 1.8 min.", "Our DFT code, HSE06 single point with band energies (20 atoms, 36 k-points, bands at 1 k-point): 38 s on 16 vCPUs (AMD EPYC).", "Our DFT code, r²SCAN single point with band energies (20 atoms, 90 k-points, bands at 4 k-points): 12 s on 4 vCPUs (AMD EPYC).", "Our DFT code, r²SCAN DFPT Γ-point phonons, permittivity and Born charges with their ground state (20 atoms, 48 k-points, further k-points of its own for the field's response): 43 s on 16 vCPUs (AMD EPYC).", "pydefect, finite-size charge corrections, 11 runs: 2 to 4 s each on 4 vCPUs (AMD EPYC), summing to 33 s.", "Its runs, timed or not, include those on the perfect crystal, and any on an element, but not those behind its hull of competing phases."]}}